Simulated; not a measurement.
{"formula": "La3Au2Al7", "space_group": "R-3m", "property": "plasma frequency and Fermi velocity", "method": {"name": "r²SCAN", "program": "The DFT code and BoltzTraP2 26.3.1", "known_error": "In our tests on 28 metals, its plasma frequencies missed the measured ones by 13% in the median and were mostly too high, most of all in the magnets Fe and FeSn, at 1.7 and 2.6 times the measured."}, "notes": ["BoltzTraP2 interpolated the bands from 264 irreducible k-points. The sums over the Fermi surface are at 300 K, without spin–orbit coupling. The plasma frequency is Drude's, unscreened. All electrons are taken to have one mean free path λ, which isn't calculated. Correlations that make electrons heavier are left out."], "values": {"plasma_frequency_eV": 3.64, "rms_fermi_velocity_1e5_m_per_s": 4.89, "resistivity_times_mean_free_path_1e-16_ohm_m2": 20.5, "lowest_plasma_frequency_eV": 3.07, "highest_plasma_frequency_eV": 3.9, "resistivity_times_mean_free_path_along_best_axis_1e-16_ohm_m2": 17.8, "resistivity_times_mean_free_path_along_worst_axis_1e-16_ohm_m2": 29.8}, "structure": {"cell": {"a": 5.708, "c": 26.826}, "sites": [["La", "3a", 0, 0, 0], ["La", "6c", 0, 0, 0.1433], ["Au", "6c", 0, 0, 0.3369], ["Al", "3b", 0, 0, 0.5], ["Al", "18h", 0.1622, 0.8378, 0.2534]], "relaxed_in": "r²SCAN", "starting_structure": "a calculated one from the Alexandria database"}, "ground_state": {"method": "r²SCAN", "program": "dft", "energy_above_hull_meV_per_atom": 47, "magnetic_order": "none"}, "notes_on_the_results": {"notes": ["The plasma frequency is 3.90 eV in the ab plane and 3.07 along c, with a root mean square of 3.64. On their own k-mesh, these sums have 0.45 states per eV and atom at the Fermi level.", "The resistivity times λ is 17.8 × 10⁻¹⁶ Ω m² in the ab plane and 29.8 along c, with a harmonic mean of 20.5."]}, "run_times": {"this_property": ["r²SCAN single point with band energies (12 atoms, 196 k-points, bands at 40 k-points): 20 s on 4 vCPUs (AMD EPYC).", "r²SCAN single point with band energies, 4 runs (12 atoms, 196 k-points): from 11 s (bands at 98 k-points) to 16 s (bands at 320 k-points) on 16 vCPUs (AMD EPYC), summing to 56 s.", "BoltzTraP2, band interpolation and Boltzmann transport, 3 runs (12 atoms, 6 bands): from 5 s (40 irreducible k-points) to 6 s (264 irreducible k-points) on 4 vCPUs (AMD EPYC), summing to 16 s.", "Together these used 17 vCPU-minutes."]}}